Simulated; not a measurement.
{"formula": "TaPd9In2", "space_group": "P4/mmm", "property": "vacancy", "of": {"defect": "Ta vacancy", "charge": 0}, "method": {"name": "r²SCAN supercell, relaxed in a fixed cell", "program": "dft", "known_error": "In 25 pure metals the vacancy's energy was 0.3 eV from the measured one on average and up to 1.1 eV off; no alloy or metallic compound was checked, and of magnetic compounds only two oxides, whose O vacancies were 0.3 and 0.9 eV too high."}, "notes": ["It is in a supercell of 96 atoms that repeats every 11.2 Å.", "In the compound the chemical potential of Ta is at most its element's, and wherever it is lower, the vacancy costs less by as much.", "The values leave out spin–orbit coupling."], "caution": "Some of these results are doubtful; see the notes after them.", "values": {"formation_energy_with_its_atom_put_in_its_element_eV": 3.73, "the_same_with_no_atom_moved_eV": 3.85, "element_as": "bcc Ta (space group Im-3m)", "change_of_net_moment_muB": 0.0}, "structure": {"cell": {"a": 3.963, "c": 12.008}, "sites": [["Ta", "1a", 0, 0, 0], ["Pd", "1c", 0.5, 0.5, 0], ["Pd", "2e", 0, 0.5, 0.5], ["Pd", "2h", 0.5, 0.5, 0.3286], ["Pd", "4i", 0, 0.5, 0.1572], ["In", "2g", 0, 0, 0.3351]], "relaxed_in": "r²SCAN", "starting_structure": "a calculated one from the Alexandria database"}, "ground_state": {"method": "r²SCAN", "program": "dft", "energy_above_hull_meV_per_atom": 0, "magnetic_order": "none"}, "notes_on_the_results": {"notes": ["The energy with no atom moved is rough, since it adds the gain by relaxing as found on the relaxation's coarser k-points.", "Relaxing moves the nearest atoms: 12 Pd by 0.02 Å outwards.", "The final run's finer k-points lowered the vacancy's energy by 0.10 eV, which is included. A learned potential (PET-OMat) gave DFT its first guess, and found no other low minimum by pushing the atoms around this vacancy."]}, "run_times": {"this_property": ["The learned potential PET-OMat, relaxations of a supercell with a vacancy (95 atoms, 1 defect position): 32 s on 16 vCPUs (AMD EPYC).", "r²SCAN relaxation in a fixed cell, 2 runs (3×3×3 k-mesh, 4 steps): 52 s (95 atoms) and 52 s (96 atoms) on 16 vCPUs (AMD EPYC).", "r²SCAN single point, 4 runs (95 atoms): from 44 s (3×3×3 k-mesh) to 2.5 min (5×5×5 k-mesh) on 16 vCPUs (AMD EPYC), summing to 6.1 min.", "r²SCAN single point, 2 runs (12 atoms): 9 s (216 k-points) and 42 s (1,000 k-points) on 4 vCPUs (AMD EPYC).", "Together these used 2.3 vCPU-hours.", "Its runs, timed or not, include those on the perfect crystal, but not any shared ones behind its element's energy."]}}